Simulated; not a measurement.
{"formula": "WFeSn", "space_group": "F-43m", "property": "Bader charges", "method": {"name": "r²SCAN, with Bader's analysis of the density", "program": "our DFT code", "known_error": "In our tests on over 100 crystals, our DFT code's and VASP's mean charges of an element differed by 0.01 e in the median, and by about 0.3 e at most, in perchlorates, where our DFT code's match a calculation with all the electrons."}, "notes": ["A Bader charge is not an oxidation state: in a salt it's usually smaller, and in an alloy it also counts how the atoms share the space.", "Our own script averages the atoms' charges, and gives any maximum of the density on a bond between two like atoms of a non-metal or metalloid to those atoms.", "The values leave out spin–orbit coupling.", "The remaining notes are on the crystal's structure and ground state.", "In an intermetallic compound, boride, carbide or silicide of a transition metal, the gap in r²SCAN can be too wide as well as too narrow."], "values": {"mean_charges_e": {"W": 0.51, "Fe": -0.65, "Sn": 0.14}, "mean_basin_volumes_Å3": {"W": 17.8, "Fe": 13.5, "Sn": 18.6}}, "structure": {"cell": {"a": 5.844}, "sites": [["W", "4a", 0, 0, 0], ["Fe", "4c", 0.25, 0.25, 0.25], ["Sn", "4b", 0.5, 0.5, 0.5]], "relaxed_in": "r²SCAN", "starting_structure": "a calculated one from the Open Quantum Materials Database"}, "ground_state": {"method": "r²SCAN", "program": "our DFT code", "energy_above_hull_meV_per_atom": 326, "magnetic_order": "none"}, "run_times": {"this_property": ["Our DFT code, r²SCAN single point with Bader charges (3 atoms, 9×9×9 k-mesh): 13 s on 4 vCPUs (Intel Xeon)."]}}